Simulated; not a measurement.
{"formula": "SrMg3Ir", "space_group": "Pm-3m", "property": "Bader charges", "method": {"name": "r²SCAN, with Bader's analysis of the density", "program": "our DFT code", "known_error": "In our tests on over 100 crystals, our DFT code's and VASP's mean charges of an element differed by 0.01 e in the median, and by about 0.3 e at most, in perchlorates, where our DFT code's match a calculation with all the electrons."}, "notes": ["A Bader charge is not an oxidation state: in a salt it's usually smaller, and in an alloy it also counts how the atoms share the space.", "Our own script averages the atoms' charges, and gives any maximum of the density on a bond between two like atoms of a non-metal or metalloid to those atoms.", "Electrons between the atoms, as in an electride, count as an atom's unless the density has a maximum there.", "The values leave out spin–orbit coupling."], "values": {"mean_charges_e": {"Sr": 1.3, "Mg": 1.25, "Ir": -5.06}, "mean_basin_volumes_Å3": {"Sr": 24.0, "Mg": 11.3, "Ir": 71.7}}, "structure": {"cell": {"a": 5.06}, "sites": [["Sr", "1a", 0, 0, 0], ["Mg", "3c", 0, 0.5, 0.5], ["Ir", "1b", 0.5, 0.5, 0.5]], "relaxed_in": "r²SCAN", "starting_structure": "a calculated one from the Alexandria database"}, "ground_state": {"method": "r²SCAN", "program": "our DFT code", "energy_above_hull_meV_per_atom": 40, "magnetic_order": "none"}, "run_times": {"this_property": ["Our DFT code, r²SCAN single point with Bader charges (5 atoms, 686 k-points): 12 s on 4 vCPUs (Intel Xeon)."]}}